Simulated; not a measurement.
{"material": "amorphous SiO₂/largely crystalline HfO₂ with an oxide layer of 75% Lu and 25% Ga", "family": "dipole layers between amorphous silica and largely crystalline hafnia", "design": {"dopant": "Ga", "codopant": "Lu", "share": 75}, "added_cations_1e14_per_cm2": {"Ga": 1.81, "Lu": 5.44}, "method": "Learned potentials made this structure. NEP89 quenched the two films, and PET-MAD relaxed them, and then, with every mass set to 25 u, melted the middle of the stack at 5000 K, held it at 3200 K for 4.5 ps, cooled it to 1400 K in 9 ps and then to 100 K, and relaxed it. r²SCAN at 500 eV (PAW, Γ point, dipole correction) then relaxed it for up to 12 steps, towards 0.12 eV/Å. Atoms tagged 0 stayed where the potentials put them, and those tagged 2 moved as one body. The undoped stacks' and crystalline oxides' values were calculated beforehand in the DFT code, with the same PAW files. A threshold shift is the vacuum step of a blank, which is the same stack with a layer of HfO₂, less this stack's.", "check_against_measurements": "This method missed its check: for six elements, differences between mean shifts were 0.32 V off, where 0.25 was allowed and predicting no change gives 0.44. That supports a large change's direction, and not its size. The other quantities are unchecked. No measured shift was compared for Ga. No measured shift was compared for Lu.", "limits": "There is no silicon channel, gate metal or fixed charge, and the layer was put at the interface by hand. The potentials have no explicit long-range electrostatics. PET-MAD's energies favour large dipoles more than r²SCAN's do, so it probably exaggerates differences between layers. The slab's free faces can set its gap. The melt's height is fixed by an assumed volume for each oxide, which the added thickness mostly repeats.", "note": "This is one small glass. Its step scatters from glass to glass by 0.6 to 1.2 V, depending on the layer, so only the mean of many is a prediction. A state's shares are as the DFT code divides it among the atoms, and another division would give other shares.", "zero_of_the_shifts": "The blank only adds HfO₂ to HfO₂, which should shift nothing, yet its vacuum step lies 0.26 ± 0.05 V from that of the stack with no layer, for an unknown cause. So the zero of these shifts is unsure by about that much, and those from the blank were mostly more negative than the measured ones. This layer's mean shift is negative from the blank and positive from the stack with no layer, so the calculation doesn't show which way it moves a threshold.", "threshold_shift_of_all_cells_V": {"mean": -0.138, "standard_error": 0.07, "cells": 128, "mean_from_the_stack_with_no_layer": 0.127}, "r2SCAN": {"vacuum_step_hafnia_less_silica_eV": -1.888, "slab_gap_eV": 3.77, "highest_filled_state_shares": {"O": 0.93, "Si": 0.03, "Hf": 0.0, "Lu": 0.03, "Ga": 0.0}, "lowest_empty_state_shares": {"O": 0.43, "Si": 0.0, "Hf": 0.57, "Lu": 0.0, "Ga": 0.0}, "threshold_shift_V": 0.27, "largest_force_left_eV_per_angstrom": 0.103, "dopants": {"Ga": {"effective_coordination_number": 3.92, "oxygen_bond_angstrom": 1.842, "share_of_its_oxygens_on_Si": 0.57, "share_of_its_oxygens_on_Hf": 0.29}, "Lu": {"effective_coordination_number": 5.43, "oxygen_bond_angstrom": 2.215, "share_of_its_oxygens_on_Si": 0.54, "share_of_its_oxygens_on_Hf": 0.5}}, "Si_O_Si_bridges": 40, "oxygens_on_one_Si": 16, "O_O_bonds": 0}, "structure_from_the_learned_potentials": {"cell_angstrom": [10.5, 10.5, 29.0], "elements": "O O O O Si O Si O O O O O Si O O Si Si Si O Si Si O O O Si O Si O O Si O O O Si O O O O O Si Si O O Si O O O O O Si Si O O O O O O Si Si O Si O O O Si Si O O Si O O Si O O Hf Hf O O O O O O O O O Hf Hf O Hf O Hf Hf Hf Hf O O Hf O Hf O O O O O O O O Hf Hf O Hf Hf Hf O O O Hf O O O O O O Hf O Hf O O O O O O Hf Hf O O O Hf O O O O Hf Hf O O O Lu Ga O O O O Lu Lu O Lu O O Lu Ga O Lu O", "tags": "10110000110111101011100100001110110111110001000101110100000011100101001011211212112221121211122221221211121222221122222121121111121221211112221211111111111111111111", "positions_angstrom": [[2.776, 9.496, 12.06], [8.443, 6.073, 7.855], [5.382, 5.69, 10.116], [5.268, 9.786, 11.865], [9.724, 2.888, 8.337], [2.887, 0.908, 8.041], [4.263, 3.494, 7.009], [10.034, 6.24, 5.845], [0.875, 9.22, 10.135], [2.284, 0.811, 19.486], [4.219, 4.968, 6.342], [10.191, 6.71, 10.158], [3.524, 1.833, 9.312], [8.038, 5.774, 10.349], [2.408, 5.9, 14.273], [7.697, 0.242, 5.866], [2.688, 3.864, 11.426], [8.454, 5.959, 6.222], [9.054, 2.976, 11.951], [9.55, 4.041, 15.983], [6.649, 5.152, 10.933], [3.634, 6.554, 8.204], [2.22, 6.694, 6.039], [0.327, 10.261, 12.513], [1.938, 1.7, 6.955], [7.77, 4.581, 5.632], [6.352, 8.117, 6.126], [4.83, 7.526, 5.982], [6.826, 3.575, 10.671], [5.925, 0.247, 10.745], [1.385, 3.783, 12.363], [3.028, 2.708, 6.253], [8.916, 8.857, 9.059], [9.272, 5.776, 9.234], [8.655, 2.882, 7.149], [8.929, 2.075, 9.528], [6.877, 5.803, 12.452], [6.992, 7.377, 15.111], [2.656, 2.424, 10.564], [8.03, 2.46, 10.872], [7.491, 9.409, 8.509], [9.236, 10.458, 5.423], [0.541, 7.594, 7.94], [4.147, 8.615, 11.885], [6.641, 9.567, 5.394], [3.904, 3.24, 8.601], [10.012, 4.357, 8.971], [6.594, 9.69, 9.766], [6.643, 8.289, 7.709], [3.885, 6.262, 9.803], [1.286, 6.996, 13.895], [3.859, 7.722, 10.548], [7.672, 0.173, 7.5], [8.855, 0.751, 13.79], [0.144, 10.117, 7.708], [0.609, 8.67, 5.539], [5.844, 3.1, 6.838], [0.024, 8.908, 8.788], [0.727, 7.261, 6.34], [7.322, 1.73, 5.314], [1.252, 9.154, 11.702], [3.993, 3.99, 12.435], [2.82, 5.19, 10.426], [1.306, 0.767, 5.782], [0.179, 10.134, 6.077], [9.532, 9.8, 13.494], [0.671, 2.4, 7.755], [10.145, 9.317, 14.923], [3.73, 6.478, 6.606], [7.495, 7.1, 5.58], [4.779, 1.039, 9.923], [7.357, 3.101, 6.22], [0.642, 0.699, 17.436], [8.718, 0.14, 18.69], [7.328, 7.094, 23.258], [3.668, 10.098, 18.531], [0.642, 4.174, 16.084], [8.476, 1.844, 23.686], [10.263, 6.457, 14.112], [8.802, 3.595, 21.873], [7.517, 2.474, 19.548], [4.552, 8.811, 19.944], [3.226, 5.34, 23.683], [0.828, 3.591, 21.68], [0.789, 8.843, 23.638], [0.14, 0.098, 19.293], [9.361, 3.427, 19.19], [8.477, 8.842, 23.686], [5.955, 3.732, 19.505], [6.077, 3.596, 21.673], [6.383, 8.893, 16.563], [8.185, 1.428, 15.586], [5.742, 7.118, 19.54], [7.328, 3.594, 23.259], [3.232, 8.847, 23.682], [6.036, 8.845, 23.627], [4.668, 8.846, 22.152], [7.861, 10.054, 16.05], [9.92, 8.844, 22.164], [3.231, 1.844, 23.682], [9.641, 5.325, 19.855], [3.547, 3.594, 21.865], [5.157, 7.18, 17.567], [4.719, 5.355, 20.055], [3.388, 0.866, 16.835], [3.552, 7.095, 21.873], [9.166, 3.132, 14.704], [4.667, 1.846, 22.152], [7.331, 0.093, 23.259], [0.787, 1.846, 23.641], [9.919, 1.845, 22.165], [2.081, 3.593, 23.263], [7.084, 0.016, 19.643], [2.642, 8.851, 17.489], [8.8, 7.097, 21.868], [6.031, 5.345, 23.63], [2.081, 7.094, 23.263], [6.078, 7.093, 21.671], [0.83, 7.097, 21.679], [7.082, 5.534, 19.03], [3.551, 0.097, 21.866], [10.094, 8.787, 20.019], [8.744, 8.62, 12.75], [2.086, 0.094, 23.264], [4.496, 7.621, 13.104], [9.106, 7.244, 19.084], [8.991, 2.974, 17.174], [10.07, 1.814, 20.145], [3.254, 3.15, 17.998], [0.783, 5.348, 23.631], [7.741, 7.535, 17.487], [8.474, 5.347, 23.682], [4.665, 5.344, 22.155], [4.712, 2.36, 16.507], [6.035, 1.847, 23.626], [4.734, 9.03, 15.591], [5.808, 3.746, 17.485], [2.518, 2.779, 19.761], [7.308, 8.522, 19.785], [8.804, 0.094, 21.873], [0.83, 0.093, 21.683], [6.079, 0.093, 21.673], [1.632, 2.556, 16.71], [9.915, 5.347, 22.158], [6.329, 1.882, 15.459], [3.382, 3.248, 15.388], [8.669, 5.358, 16.163], [3.559, 7.397, 15.933], [5.924, 6.705, 13.753], [4.995, 5.597, 15.005], [5.76, 10.376, 18.096], [4.605, 2.161, 20.004], [7.117, 1.17, 11.305], [6.623, 5.671, 16.751], [9.237, 7.523, 15.81], [1.884, 8.179, 14.841], [0.083, 2.367, 13.198], [1.174, 1.529, 15.008], [1.018, 7.64, 12.356], [9.27, 6.723, 12.067], [3.638, 4.556, 14.105], [0.877, 3.246, 18.634], [1.526, 10.062, 15.835], [10.306, 7.465, 17.605]]}, "structure_after_r2SCAN": {"cell_angstrom": [10.5, 10.5, 29.0], "elements": "O O O O Si O Si O O O O O Si O O Si Si Si O Si Si O O O Si O Si O O Si O O O Si O O O O O Si Si O O Si O O O O O Si Si O O O O O O Si Si O Si O O O Si Si O O Si O O Si O O Hf Hf O O O O O O O O O Hf Hf O Hf O Hf Hf Hf Hf O O Hf O Hf O O O O O O O O Hf Hf O Hf Hf Hf O O O Hf O O O O O O Hf O Hf O O O O O O Hf Hf O O O Hf O O O O Hf Hf O O O Lu Ga O O O O Lu Lu O Lu O O Lu Ga O Lu O", "tags": "10110000110111101011100100001110110111110001000101110100000011100101001011211212112221121211122221221211121222221122222121121111121221211112221211111111111111111111", "positions_angstrom": [[2.655, 9.464, 12.115], [8.443, 6.073, 7.855], [5.269, 5.69, 10.115], [5.175, 9.738, 11.836], [9.724, 2.888, 8.337], [2.887, 0.908, 8.041], [4.263, 3.494, 7.009], [10.034, 6.24, 5.845], [0.878, 9.217, 10.121], [1.893, 0.714, 19.331], [4.219, 4.968, 6.342], [10.085, 6.7, 10.17], [3.492, 1.833, 9.298], [7.935, 5.69, 10.278], [2.205, 5.836, 14.2], [7.697, 0.242, 5.866], [2.558, 3.85, 11.335], [8.454, 5.959, 6.222], [8.902, 3.056, 11.859], [9.225, 3.94, 15.824], [6.54, 5.08, 10.854], [3.634, 6.554, 8.204], [2.22, 6.694, 6.039], [0.164, 10.174, 12.477], [1.938, 1.7, 6.955], [7.77, 4.581, 5.632], [6.352, 8.117, 6.126], [4.83, 7.526, 5.982], [6.689, 3.516, 10.518], [5.861, 0.21, 10.736], [1.262, 3.756, 12.288], [3.028, 2.708, 6.253], [8.915, 8.872, 9.065], [9.224, 5.743, 9.23], [8.655, 2.882, 7.149], [8.898, 2.057, 9.501], [6.764, 5.702, 12.384], [6.734, 7.294, 14.988], [2.542, 2.417, 10.486], [7.921, 2.449, 10.786], [7.491, 9.409, 8.509], [9.236, 10.458, 5.423], [0.541, 7.594, 7.94], [4.022, 8.596, 11.859], [6.641, 9.567, 5.394], [3.904, 3.24, 8.601], [10.012, 4.357, 8.971], [6.562, 9.679, 9.753], [6.643, 8.289, 7.709], [3.783, 6.269, 9.794], [1.066, 6.907, 13.81], [3.724, 7.743, 10.502], [7.672, 0.173, 7.5], [8.633, 0.692, 13.615], [0.144, 10.117, 7.708], [0.609, 8.67, 5.539], [5.844, 3.1, 6.838], [0.024, 8.908, 8.788], [0.727, 7.261, 6.34], [7.322, 1.73, 5.314], [1.148, 9.1, 11.7], [3.868, 3.956, 12.33], [2.69, 5.197, 10.368], [1.306, 0.767, 5.782], [0.179, 10.134, 6.077], [9.313, 9.736, 13.394], [0.671, 2.4, 7.755], [9.854, 9.26, 14.849], [3.73, 6.478, 6.606], [7.495, 7.1, 5.58], [4.712, 1.026, 9.95], [7.357, 3.101, 6.22], [0.289, 0.6, 17.265], [8.354, -0.043, 18.496], [6.904, 6.916, 23.074], [3.334, 10.02, 18.416], [0.312, 4.086, 15.97], [8.052, 1.666, 23.501], [10.048, 6.369, 14.017], [8.378, 3.417, 21.688], [7.131, 2.319, 19.366], [4.156, 8.643, 19.784], [2.801, 5.162, 23.499], [0.404, 3.413, 21.496], [0.365, 8.665, 23.454], [-0.223, -0.057, 19.106], [8.982, 3.262, 19.016], [8.053, 8.664, 23.502], [5.568, 3.579, 19.317], [5.652, 3.418, 21.489], [6.086, 8.801, 16.409], [7.855, 1.357, 15.363], [5.362, 6.968, 19.376], [6.904, 3.416, 23.075], [2.807, 8.669, 23.498], [5.611, 8.667, 23.443], [4.243, 8.668, 21.968], [7.503, 10.003, 15.85], [9.495, 8.666, 21.979], [2.806, 1.666, 23.497], [9.248, 5.144, 19.71], [3.123, 3.416, 21.68], [4.84, 7.054, 17.405], [4.32, 5.187, 19.876], [3.069, 0.773, 16.705], [3.128, 6.917, 21.688], [8.898, 3.044, 14.531], [4.243, 1.668, 21.968], [6.907, -0.085, 23.075], [0.362, 1.668, 23.456], [9.495, 1.667, 21.98], [1.657, 3.415, 23.078], [6.749, -0.141, 19.5], [2.327, 8.774, 17.381], [8.376, 6.919, 21.683], [5.607, 5.167, 23.446], [1.657, 6.916, 23.079], [5.654, 6.915, 21.487], [0.406, 6.919, 21.494], [6.698, 5.384, 18.872], [3.127, -0.081, 21.681], [9.701, 8.638, 19.856], [8.533, 8.557, 12.649], [1.661, -0.084, 23.08], [4.324, 7.533, 13.027], [8.745, 7.078, 18.938], [8.626, 2.867, 16.992], [9.654, 1.632, 19.961], [2.897, 3.061, 17.845], [0.359, 5.17, 23.447], [7.423, 7.434, 17.356], [8.049, 5.169, 23.498], [4.24, 5.166, 21.97], [4.392, 2.24, 16.307], [5.611, 1.669, 23.442], [4.423, 8.943, 15.466], [5.452, 3.62, 17.307], [2.145, 2.68, 19.6], [6.922, 8.365, 19.657], [8.38, -0.084, 21.689], [0.405, -0.085, 21.499], [5.654, -0.085, 21.489], [1.297, 2.469, 16.581], [9.491, 5.169, 21.974], [6.001, 1.834, 15.228], [3.069, 3.155, 15.229], [8.339, 5.255, 15.982], [3.286, 7.287, 15.823], [5.723, 6.573, 13.632], [4.777, 5.472, 14.881], [5.429, 10.241, 17.964], [4.215, 1.99, 19.816], [7.048, 1.155, 11.275], [6.303, 5.549, 16.598], [8.949, 7.425, 15.687], [1.588, 8.087, 14.783], [-0.091, 2.313, 13.075], [0.917, 1.453, 14.861], [0.875, 7.579, 12.296], [9.059, 6.646, 12.018], [3.4, 4.469, 13.984], [0.497, 3.107, 18.493], [1.276, 9.998, 15.701], [9.981, 7.256, 17.495]]}, "run_times": ["melt and quench of 2 cells with the learned potential PET-MAD, 64 runs (164 atoms): 2,304 to 6,166 s each on 4 vCPUs (AMD EPYC, Intel Xeon).", "r²SCAN relaxation, 128 runs (164 atoms): 111 to 1,505 s each on 16 vCPUs (AMD EPYC, Intel Xeon).", "HSE06 single point, 4 runs (164 atoms): 470 to 1,416 s each on 16 vCPUs (AMD EPYC, Intel Xeon)."]}